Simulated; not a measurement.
{"formula": "InAs", "space_group": "F-43m", "property": "the optical frequencies, with the atoms that move in each", "method": {"name": "lattice dynamics at Γ, starting from the crystal as relaxed in vdW-DF-cx", "program": "VASP 6.6.1", "run_in": "vdW-DF-cx", "as_run": ["VASP calculated the vibrations at Γ from displacements in vdW-DF-cx, for the relaxed crystal."], "in_general": "The harmonic frequencies at the zone centre of the primitive cell are calculated in the ground state's own method and magnetic order, for a metal or an insulator. They leave out the longitudinal shift, anharmonicity and the rest of the zone, so they can't show that a crystal is stable. Against 15 or more crystals' measurements, r²SCAN's and HSE06's highest frequency was typically 2 or 3% off, more if soft. Our DFT code gives the force constants, or VASP the forces on displaced atoms, from which our own scripts take them. The scripts impose the crystal's symmetry and the acoustic sum rule, and find the modes."}, "notes": ["VASP calculated the vibrations at Γ from displacements in vdW-DF-cx, for the relaxed crystal."], "structure": {"cell": {"a": 6.1}, "sites": [["In", "4a", 0, 0, 0], ["As", "4c", 0.25, 0.25, 0.25]], "relaxed_in": "vdW-DF-cx", "starting_structure": "a measured one from the Crystallography Open Database"}, "values": {"lowest_optical_vibration_at_Γ_in_cm⁻¹": 208, "highest_vibration_at_Γ_without_the_longitudinal_shift_in_cm⁻¹": 208}, "notes_on_the_results": {"notes": ["Optical vibrations at Γ in cm⁻¹: 208 (×3). Its kinetic energy is 61% As and 39% In.", "Each element's frequency in cm⁻¹, if one of its atoms moved in every primitive cell, all in step, with the other atoms held, as a root mean square over sites and directions: In 131 and As 162. The root mean square of all the frequencies at Γ, with the three acoustic ones as zero, is 147 cm⁻¹."]}, "run_times": {"this_calculation": ["VASP, vdW-DF-cx forces in one displaced cell for Γ phonons, 2 runs (2 atoms, 15×15×15 k-mesh): 91 s to 2.2 min each on 16 vCPUs (AMD EPYC)."]}}